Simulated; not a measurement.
{"material": "amorphous SiO₂/largely crystalline HfO₂ with an oxide layer of Ac, at 10.9×10¹⁴ cations/cm²", "family": "thinner and thicker dipole layers between amorphous silica and largely crystalline hafnia", "design": {"dopant": "Ac", "codopant": null, "share": 50, "cations": 12}, "added_cations_1e14_per_cm2": {"Ac": 10.88}, "method": "Learned potentials made this structure. NEP89 quenched the two films, and PET-MAD relaxed them, and then, with every mass set to 25 u, melted the middle of the stack at 5000 K, held it at 3200 K for 4.5 ps, cooled it to 1400 K in 9 ps and then to 100 K, and relaxed it. r²SCAN at 500 eV (PAW, Γ point, dipole correction) then relaxed it for up to 12 steps, towards 0.12 eV/Å. Atoms tagged 0 stayed where the potentials put them, and those tagged 2 moved as one body. The undoped stacks' and crystalline oxides' values were calculated beforehand in the DFT code, with the same PAW files. A threshold shift is the vacuum step of a blank, which is the same stack with a layer of HfO₂, less this stack's. The blank's layer has as many cations as this one. What HSE06 adds to the blank is taken from a blank with eight. No cell was tested for whether bonds still join the silica to the hafnia.", "check_against_measurements": "At this dose the method failed its check. With La, Al and Y, mean shifts from the blank were 0.37 V off, where predicting no shift gives 0.29, though the three came out in the measured order. From the stack with no layer, which wasn't the check's zero, they were 0.20 V off. The measured values were interpolated or scaled from other doses, and the other elements and quantities are unchecked at this one. No measured shift was compared for Ac.", "limits": "There is no silicon channel, gate metal or fixed charge, and the layer was put at the interface by hand. The potentials have no explicit long-range electrostatics. PET-MAD's energies favour large dipoles more than r²SCAN's do, so it probably exaggerates differences between layers. The slab's free faces can set its gap. The melt's height is fixed by an assumed volume for each oxide, which the added thickness mostly repeats.", "note": "This is one small glass. Its step scatters from glass to glass by 0.6 to 1.2 V, depending on the layer, so only the mean of many is a prediction. A state's shares are as the DFT code divides it among the atoms, and another division would give other shares.", "zero_of_the_shifts": "The blank only adds HfO₂ to HfO₂, which should shift nothing, yet its vacuum step lies 0.41 ± 0.05 V from that of the stack with no layer, for an unknown cause. So the zero of these shifts is unsure by about that much, and those from the blank were mostly more negative than the measured ones.", "threshold_shift_of_all_cells_V": {"mean": -0.761, "standard_error": 0.081, "cells": 127, "mean_from_the_stack_with_no_layer": -0.349}, "r2SCAN": {"vacuum_step_hafnia_less_silica_eV": -2.369, "slab_gap_eV": 2.715, "highest_filled_state_shares": {"Si": 0.03, "O": 0.95, "Hf": 0.0, "Ac": 0.01}, "lowest_empty_state_shares": {"Si": 0.0, "O": 0.45, "Hf": 0.54, "Ac": 0.02}, "threshold_shift_V": 0.525, "largest_force_left_eV_per_angstrom": 0.581, "dopants": {"Ac": {"effective_coordination_number": 6.33, "oxygen_bond_angstrom": 2.579, "share_of_its_oxygens_on_Si": 0.43, "share_of_its_oxygens_on_Hf": 0.55}}, "Si_O_Si_bridges": 40, "oxygens_on_one_Si": 17, "O_O_bonds": 0}, "structure_from_the_learned_potentials": {"cell_angstrom": [10.5, 10.5, 32.0], "elements": "Si O O O O Si O Si O O O O O O O O Si O O O O Si Si O Si Si Si Si O O O O O O O O O Si O O O Si Si O O O Si O Si Si Si Si O O Si O O O O O O O Si Si O O Si Si O Si O O Hf O O O Hf O O Hf O Hf Hf Hf O O O Hf Hf Hf O O O O O O O O O O O Hf O Hf Hf O O O Hf Hf O Hf O Hf O O O O O Hf Hf O O O O O Hf O O O O Hf Hf O Hf O O O O O O O Hf Hf O O O Ac O O O O O Ac Ac O Ac O Ac O O Ac Ac O O O Ac Ac O Ac O O Ac Ac", "tags": "111110011001101000000000011101110111111111001001100110110110101100000001212111111121211212121212122122221121111111212222212221112212211122221222111111111111111111111111111111", "positions_angstrom": [[2.541, 9.832, 11.157], [6.047, 3.036, 11.055], [0.694, 6.681, 21.914], [2.805, 8.279, 11.497], [3.994, 10.417, 10.641], [8.188, 0.898, 7.002], [1.486, 5.811, 5.353], [3.845, 3.743, 16.843], [0.497, 7.363, 11.226], [5.612, 6.841, 7.349], [10.018, 4.666, 8.612], [8.533, 3.657, 10.713], [0.039, 7.813, 13.959], [2.063, 1.444, 7.973], [8.277, 1.181, 11.342], [3.98, 1.221, 6.024], [5.26, 0.381, 6.595], [0.76, 6.857, 7.668], [5.217, 0.581, 8.195], [10.128, 4.132, 6.106], [8.543, 2.496, 7.328], [6.962, 6.324, 8.148], [1.515, 7.2, 6.262], [6.756, 0.891, 6.19], [4.861, 9.972, 9.304], [2.173, 6.629, 11.278], [9.405, 2.258, 10.808], [0.602, 0.891, 12.885], [9.312, 0.175, 6.028], [3.436, 5.363, 16.739], [6.43, 5.334, 12.002], [3.78, 6.044, 11.564], [3.102, 7.544, 6.476], [9.876, 10.277, 12.82], [5.471, 3.782, 16.677], [4.528, 4.256, 13.51], [6.244, 9.423, 9.948], [0.101, 6.82, 12.669], [1.454, 10.225, 10.088], [10.288, 1.667, 9.521], [6.694, 5.364, 9.471], [6.1, 0.198, 16.041], [1.259, 4.335, 6.066], [4.125, 8.691, 8.61], [1.811, 5.779, 9.872], [7.865, 5.227, 7.282], [2.407, 1.551, 6.342], [8.673, 9.194, 10.644], [8.888, 5.358, 14.391], [0.943, 5.465, 8.489], [9.067, 4.085, 7.361], [7.732, 9.162, 9.316], [10.179, 4.91, 15.288], [0.387, 9.993, 7.892], [8.466, 10.163, 11.937], [2.933, 2.702, 16.073], [1.448, 0.438, 5.647], [0.068, 2.177, 12.007], [7.502, 0.978, 15.688], [7.754, 7.709, 8.581], [2.062, 0.182, 12.487], [8.077, 10.421, 8.347], [6.925, 4.334, 10.732], [4.894, 5.579, 12.651], [0.643, 8.482, 5.709], [5.111, 9.277, 6.27], [0.287, 9.986, 6.269], [4.492, 8.036, 7.154], [2.027, 2.975, 5.609], [0.948, 0.635, 8.893], [1.867, 4.512, 7.569], [5.114, 6.733, 13.84], [8.474, 9.716, 25.109], [8.312, 9.509, 22.943], [4.594, 9.709, 26.595], [7.178, 7.969, 21.045], [4.148, 1.075, 22.43], [7.611, 5.04, 18.262], [9.779, 0.963, 21.727], [10.0, 7.542, 18.548], [7.427, 0.854, 20.232], [7.024, 6.495, 19.518], [0.64, 0.954, 26.206], [2.414, 7.961, 22.1], [7.359, 0.967, 24.826], [3.014, 9.922, 22.982], [5.397, 7.269, 18.564], [5.891, 0.962, 26.219], [0.767, 0.444, 22.874], [3.232, 6.2, 25.115], [3.073, 6.102, 22.965], [1.785, 9.702, 26.633], [9.085, 6.362, 20.162], [4.594, 6.204, 26.596], [8.11, 7.734, 18.002], [1.786, 6.199, 26.633], [0.622, 9.084, 22.434], [7.039, 6.216, 26.647], [1.789, 2.701, 26.632], [3.391, 2.884, 23.079], [4.644, 4.459, 24.631], [0.642, 7.952, 26.21], [4.64, 0.957, 24.634], [0.641, 4.452, 26.209], [7.757, 0.878, 22.198], [0.609, 3.312, 20.04], [4.597, 2.711, 26.588], [2.984, 4.315, 20.941], [9.595, 4.425, 19.19], [9.486, 7.812, 21.829], [9.039, 2.805, 18.118], [6.116, 7.981, 22.776], [8.353, 2.72, 23.057], [4.472, 4.593, 22.347], [9.887, 0.966, 24.622], [5.878, 3.088, 22.218], [9.891, 7.961, 24.626], [4.644, 7.952, 24.637], [9.844, 9.716, 26.58], [5.89, 4.462, 26.221], [8.477, 6.215, 25.114], [8.599, 6.162, 22.916], [7.362, 7.964, 24.829], [7.04, 2.713, 26.641], [7.036, 9.713, 26.638], [9.923, 8.86, 20.047], [7.472, 4.441, 22.398], [4.517, 8.102, 21.714], [2.113, 0.952, 24.818], [9.845, 6.21, 26.588], [1.982, 1.426, 21.65], [8.475, 2.716, 25.11], [3.23, 9.703, 25.116], [5.99, 5.96, 22.889], [2.526, 2.379, 19.856], [2.427, 7.993, 20.168], [9.888, 4.464, 24.625], [2.117, 7.951, 24.825], [7.362, 4.469, 24.83], [2.113, 4.452, 24.82], [8.304, 3.915, 20.694], [9.847, 2.712, 26.582], [5.893, 7.959, 26.224], [3.23, 2.704, 25.111], [3.096, 8.728, 15.159], [7.881, 4.046, 14.396], [9.373, 5.77, 12.876], [9.477, 2.508, 15.736], [1.865, 1.035, 18.617], [4.989, 0.653, 14.907], [4.306, 1.348, 20.419], [0.5, 5.737, 18.475], [0.375, 8.126, 16.852], [6.366, 2.942, 18.954], [8.954, 9.048, 15.344], [7.331, 9.751, 12.988], [9.957, 0.714, 19.169], [5.682, 5.16, 20.442], [5.502, 9.671, 19.687], [0.77, 1.311, 14.419], [6.316, 9.067, 15.752], [1.761, 6.706, 15.35], [0.915, 4.452, 22.415], [1.616, 6.072, 12.845], [8.13, 6.638, 15.073], [10.212, 0.398, 16.782], [3.237, 6.03, 19.178], [6.074, 6.296, 16.171], [5.856, 10.42, 22.301], [4.857, 9.04, 13.517], [5.637, 0.49, 17.59], [3.691, 3.452, 18.501], [2.263, 0.383, 16.191], [6.086, 2.618, 13.378]]}, "structure_after_r2SCAN": {"cell_angstrom": [10.5, 10.5, 32.0], "elements": "Si O O O O Si O Si O O O O O O O O Si O O O O Si Si O Si Si Si Si O O O O O O O O O Si O O O Si Si O O O Si O Si Si Si Si O O Si O O O O O O O Si Si O O Si Si O Si O O Hf O O O Hf O O Hf O Hf Hf Hf O O O Hf Hf Hf O O O O O O O O O O O Hf O Hf Hf O O O Hf Hf O Hf O Hf O O O O O Hf Hf O O O O O Hf O O O O Hf Hf O Hf O O O O O O O Hf Hf O O O Ac O O O O O Ac Ac O Ac O Ac O O Ac Ac O O O Ac Ac O Ac O O Ac Ac", "tags": "111110011001101000000000011101110111111111001001100110110110101100000001212111111121211212121212122122221121111111212222212221112212211122221222111111111111111111111111111111", "positions_angstrom": [[2.565, 9.839, 11.131], [6.062, 2.938, 10.897], [1.293, 6.3, 21.229], [2.864, 8.289, 11.414], [4.004, 10.446, 10.61], [8.188, 0.898, 7.002], [1.486, 5.811, 5.353], [4.147, 3.55, 16.466], [0.603, 7.368, 11.009], [5.612, 6.841, 7.349], [10.018, 4.666, 8.612], [8.537, 3.646, 10.575], [0.128, 7.738, 13.704], [2.063, 1.444, 7.973], [8.335, 1.2, 11.28], [3.98, 1.221, 6.024], [5.26, 0.381, 6.595], [0.76, 6.857, 7.668], [5.217, 0.581, 8.195], [10.128, 4.132, 6.106], [8.543, 2.496, 7.328], [6.962, 6.324, 8.148], [1.515, 7.2, 6.262], [6.756, 0.891, 6.19], [4.861, 9.972, 9.304], [2.275, 6.628, 11.138], [9.43, 2.285, 10.706], [0.702, 0.988, 12.745], [9.312, 0.175, 6.028], [3.698, 5.154, 16.474], [6.465, 5.2, 11.935], [3.895, 6.09, 11.393], [3.102, 7.544, 6.476], [10.013, 10.332, 12.697], [5.737, 3.513, 16.082], [4.43, 4.14, 13.259], [6.25, 9.416, 9.945], [0.17, 6.765, 12.418], [1.443, 10.255, 10.106], [10.272, 1.671, 9.413], [6.666, 5.352, 9.433], [6.147, -0.02, 15.874], [1.259, 4.335, 6.066], [4.125, 8.691, 8.61], [1.909, 5.723, 9.786], [7.865, 5.227, 7.282], [2.407, 1.551, 6.342], [8.728, 9.191, 10.595], [9.01, 5.243, 14.079], [0.943, 5.465, 8.489], [9.067, 4.085, 7.361], [7.743, 9.16, 9.308], [10.329, 4.835, 14.953], [0.387, 9.993, 7.892], [8.583, 10.198, 11.862], [3.109, 2.574, 15.784], [1.448, 0.438, 5.647], [0.152, 2.231, 11.834], [7.508, 0.915, 15.776], [7.754, 7.709, 8.581], [2.154, 0.213, 12.455], [8.077, 10.421, 8.347], [6.92, 4.249, 10.633], [4.912, 5.469, 12.502], [0.643, 8.482, 5.709], [5.111, 9.277, 6.27], [0.287, 9.986, 6.269], [4.492, 8.036, 7.154], [2.027, 2.975, 5.609], [0.948, 0.635, 8.893], [1.867, 4.512, 7.569], [5.158, 6.576, 13.712], [8.967, 9.355, 24.792], [8.706, 9.052, 22.613], [5.086, 9.348, 26.278], [7.549, 7.578, 20.663], [4.847, 0.885, 22.089], [8.023, 4.565, 18.069], [10.196, 0.459, 21.441], [10.033, 7.214, 18.048], [7.873, 0.632, 19.9], [7.33, 6.035, 19.247], [1.132, 0.594, 25.889], [2.969, 7.642, 21.757], [7.852, 0.606, 24.509], [3.434, 9.652, 22.622], [5.532, 6.567, 18.51], [6.384, 0.601, 25.902], [1.307, 0.083, 22.481], [3.724, 5.84, 24.798], [3.574, 5.736, 22.671], [2.277, 9.342, 26.316], [9.412, 6.047, 19.781], [5.086, 5.843, 26.28], [8.097, 7.335, 17.69], [2.278, 5.839, 26.316], [1.113, 8.689, 22.027], [7.531, 5.855, 26.33], [2.281, 2.34, 26.316], [3.772, 2.561, 22.792], [5.136, 4.099, 24.314], [1.134, 7.592, 25.893], [5.132, 0.596, 24.317], [1.133, 4.092, 25.892], [8.19, 0.504, 21.82], [1.47, 3.421, 19.427], [5.089, 2.351, 26.271], [3.765, 4.006, 20.612], [10.052, 4.148, 18.923], [10.022, 7.424, 21.357], [9.456, 2.452, 18.039], [6.732, 7.651, 22.483], [8.741, 2.303, 22.768], [5.071, 4.2, 22.107], [10.379, 0.606, 24.305], [6.236, 2.42, 22.097], [10.384, 7.6, 24.309], [5.136, 7.591, 24.32], [10.336, 9.355, 26.263], [6.383, 4.102, 25.904], [8.969, 5.855, 24.798], [9.116, 5.886, 22.61], [7.854, 7.603, 24.512], [7.532, 2.353, 26.324], [7.529, 9.353, 26.321], [10.287, 8.458, 19.594], [8.115, 4.125, 22.074], [5.021, 7.74, 21.574], [2.605, 0.592, 24.501], [10.338, 5.85, 26.271], [2.246, 1.29, 21.248], [8.967, 2.356, 24.793], [3.722, 9.342, 24.799], [6.529, 5.621, 22.657], [3.06, 2.054, 19.434], [3.199, 7.915, 19.829], [10.381, 4.103, 24.308], [2.61, 7.59, 24.508], [7.854, 4.108, 24.514], [2.606, 4.091, 24.503], [9.709, 3.748, 20.892], [10.34, 2.351, 26.265], [6.385, 7.599, 25.907], [3.722, 2.343, 24.794], [3.245, 8.552, 14.911], [8.061, 3.895, 14.1], [9.457, 5.697, 12.558], [9.614, 2.45, 15.567], [2.292, 0.732, 18.272], [5.077, 0.455, 14.709], [4.736, 0.979, 20.094], [0.682, 5.535, 17.862], [0.438, 7.992, 16.513], [6.733, 2.32, 18.326], [9.056, 8.989, 15.038], [7.488, 9.772, 12.942], [10.406, 0.352, 18.851], [6.789, 4.392, 20.487], [5.447, 9.02, 19.431], [0.886, 1.482, 14.238], [6.455, 8.886, 15.537], [1.883, 6.488, 15.087], [1.481, 4.005, 22.014], [1.678, 5.999, 12.613], [8.247, 6.506, 14.775], [10.378, 0.224, 16.452], [3.08, 5.604, 18.842], [6.228, 6.153, 15.935], [6.332, 9.992, 21.999], [4.987, 8.88, 13.268], [5.581, 0.14, 17.404], [4.213, 3.188, 18.123], [2.458, 0.236, 15.775], [6.077, 2.541, 13.32]]}, "run_times": ["melt and quench of 2 cells with the learned potential PET-MAD, 64 runs (174 atoms): 2,699 to 5,147 s each on 4 vCPUs (AMD EPYC, Intel Xeon).", "r²SCAN relaxation, 128 runs (174 atoms): 419 to 4,135 s each on 16 vCPUs (AMD EPYC, Intel Xeon).", "a step, with no result as it stopped with an error, 8 runs: 7 to 9 s each on 16 vCPUs (AMD EPYC, Intel Xeon)."]}